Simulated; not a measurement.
{"title": "the dangling bond of (*Si)₃Si• taking I from CF₃I, on Si(111), with one F on each top Si atom", "sort": "a dangling bond's halogenation", "process": "chemical etching, by neutral molecules or atoms in a vacuum, with no ions, light or solvent", "equation": "(*Si)₃Si• + CF₃I(g) → (*Si)₃SiI + CF₃(g)", "notation": "A star marks an atom that is bound to the rest of the solid, a dot a dangling bond, and (g) one molecule or atom in the gas.", "surface": "Si(111), with one F on each top Si atom. On the reacting Si atom, F was taken off, which leaves a dangling bond.", "molecules": ["CF₃I, trifluoroiodomethane"], "series": [{"series": "A dangling bond takes a halogen from a molecule (the surface: Si(111), with one F on each top Si atom; the site: 1; the atom's end groups: none; the atom's bonds to the solid: 3)", "what_changes": "the etchant", "here": "CF₃I"}, {"series": "A dangling bond takes a halogen from a molecule (the etchant: CF₃I; the atom's end groups: none; the atom's bonds to the solid: 3)", "what_changes": "the surface and its site", "here": "Si(111), with one F on each top Si atom; site 1; (*Si)₃Si"}], "method": {"slab": "The slab was cut from the bulk crystal, with 3 bilayers and an H-capped back. The lowest bilayer and its H are held. For this record DFT relaxed all but the 27 held atoms of the slab's 71 (Si₅₄H₉F₈), in a periodic cell of 11.53 by 11.53 Å at 120° (1.15 nm²) that is 27.5 Å high.", "dft": "Plane-wave PAW DFT, with a cutoff of 570 eV (around which the plane waves fade out), a 2×2 mesh of k-points shifted from Γ by 0.5 and 0.5 of a step, Gaussian smearing of 0.01 eV and a dipole correction. Each gas is one molecule in a box, at the same cutoff. Structures were converged on r²SCAN+rVV10's own forces, to 0.03 eV/Å unless a doubt says otherwise, by our optimiser, in which a learned potential only chooses the next point. Each energy is then a single point with a search for lower electronic states, magnetic ones included. The values in HSE06-D3(BJ), rev-vdW-DF2 and RPBE are such single points on r²SCAN+rVV10's structures, and not those methods' own minima or saddles. RPBE has no dispersion term, so can put a state that dispersion binds, as it does a large adsorbed molecule, far too high.", "search": "Paths were searched with the potential PET-MAD (PET-MAD-S 1.6, learned from r²SCAN without spin), with D3(BJ) added. From 1 choice of reacting atoms it relaxed 130 poses with the bonds half made, tried to climb from 28 of them to saddles, and drove the bonds from 10 other starts, and found 12 paths, repeats included. One of the lowest paths was then tried in DFT. A lower path, or another reaction altogether, may exist. Any barrier between the gas and the path's start wasn't searched for in DFT. Beside those counts, a second search from 39 new starts, with another learned potential, offered DFT two further paths. The path that is given came from it. The lowest product was also sought by a second search, from new starts.", "clusters": "A value “on a cluster” is the slab's in HSE06-D3(BJ), plus the named method's less HSE06-D3(BJ)'s on CH9F3ISi4, which is cut from each structure around the reacting atoms, with H on its 9 cut bonds. A gas is its own cluster. Those runs are the DFT code's, all-electron and scalar-relativistic, with the functionals in x2c-TZVPPall with added diffuse functions, and with no counterpoise correction. CCSD(T) is on restricted Hartree–Fock orbitals, with a frozen core and frozen natural orbitals, in x2c-TZVPPall, and MP2 adds the step to x2c-QZVPPall with diffuse functions, without extrapolating. Whatever the cluster leaves out, such as most of a molecule's binding by dispersion, stays the hybrid's. As a test of the cut, the change from r²SCAN+rVV10 to HSE06-D3(BJ) in the reaction energy differs by 0.01 eV between cluster and slab, or 1% of that value.", "zero_point_terms": "They are harmonic, from the vibrations of 9 atoms at and around the reacting bonds, with all the others held."}, "known_errors": ["For five abstractions of H from silanes and germane by H or Br atoms in the gas, whose measured activation energies are 0.03 to 0.22 eV, r²SCAN+rVV10 and HSE06-D3(BJ) gave no barrier, and CCSD(T) on r²SCAN+rVV10's paths was 67% too low, so all missed our mark.", "In a random 44 steps with a whole barrier, a harder search from another seed moved that by a mean 0.04 eV (3%), and lowered no highest saddle by over 0.05 eV, but in two it found only a barrier 0.3 or 0.5 eV (5 or 48%) higher. Of eight with a partial or stray path, it lowered one by 1.05 eV (75% of those barriers' mean). Of 11 with no barrier, it gave a saddle in one. ", "Energies are electronic ones, extrapolated to no smearing, with no zero-point, thermal or entropy terms and no spin–orbit coupling. They hold for this slab and coverage, and the slab's size wasn't varied for this case."], "doubts": ["Semilocal DFT spreads an unpaired electron too widely, which usually lowers a radical's barriers, and can remove them.", "The full, ordered layer is an idealised ending."], "reacting_bonds": {"mechanism_searched": "The reacting Si atom takes I from the molecule, whose rest leaves as a radical.", "site_and_mechanism": "directly", "bonds_to_form": ["Si46–I76"], "bonds_to_break": ["I76–C72"]}, "outcome": "No barrier was found along this path. DFT followed it downhill to the reacted state. It starts 0.15 eV below the reactants apart, with the gas's nearest atom 4.0 Å from one of the surface's. The gas can also stay whole, as the adsorbed complex, and the barrier from that is unknown. The step's largest rise is from the path's end to the products apart.", "values": [{"quantity": "barrier from the path's start to its end", "definition": "No saddle was found, in r²SCAN+rVV10. The other methods didn't test that.", "eV": {"r²SCAN+rVV10": 0.0}}, {"quantity": "largest rise", "definition": "Each method's own largest rise from one state to a later one, between the reactants and the products, among the states that it calculated. In r²SCAN+rVV10 it's from the path's end to the products apart.", "eV": {"r²SCAN+rVV10": 0.18, "CCSD(T) on a cluster": 0.1, "HSE06-D3(BJ)": 0.12, "rev-vdW-DF2": 0.12, "RPBE": 0.0, "ωB97M-V on a cluster": 0.12}, "agreement": "The slab's 3 methods with dispersion span 0.06 eV, or 33% of r²SCAN+rVV10's value.", "zero_point_term_to_add_eV": {"r²SCAN+rVV10": -0.02}}, {"quantity": "adsorption energy", "definition": "The energy of the adsorbed complex less that of the reactants apart. It's negative where the gas binds, before it reacts. Only places near the reacting sites were searched.", "eV": {"r²SCAN+rVV10": -0.39, "CCSD(T) on a cluster": -0.35, "HSE06-D3(BJ)": -0.44, "rev-vdW-DF2": -0.38, "RPBE": 0.13, "ωB97M-V on a cluster": -0.38}, "agreement": "The slab's 3 methods with dispersion agree on the sign, and span 0.06 eV, or 15% of r²SCAN+rVV10's value. RPBE, without dispersion, has the opposite sign to r²SCAN+rVV10.", "zero_point_term_to_add_eV": {"r²SCAN+rVV10": 0.01}}, {"quantity": "reaction energy", "definition": "The energy of the products apart less that of the reactants apart. It's negative where the step releases energy. The surface after was relaxed from this path's end, and may not be in its lowest form.", "eV": {"r²SCAN+rVV10": -0.65, "CCSD(T) on a cluster": -0.67, "HSE06-D3(BJ)": -0.75, "rev-vdW-DF2": -0.51, "RPBE": -0.32, "ωB97M-V on a cluster": -0.66}, "agreement": "The slab's 3 methods with dispersion agree on the sign, and span 0.24 eV, or 37% of r²SCAN+rVV10's value. RPBE, without dispersion, has the same sign as r²SCAN+rVV10.", "zero_point_term_to_add_eV": {"r²SCAN+rVV10": -0.02}}, {"quantity": "reaction energy before anything leaves", "definition": "The energy of the path's end less that of the reactants apart.", "eV": {"r²SCAN+rVV10": -0.84, "CCSD(T) on a cluster": -0.77, "HSE06-D3(BJ)": -0.87, "rev-vdW-DF2": -0.63, "RPBE": -0.18, "ωB97M-V on a cluster": -0.77}, "agreement": "The slab's 3 methods with dispersion agree on the sign, and span 0.24 eV, or 29% of r²SCAN+rVV10's value. RPBE, without dispersion, has the same sign as r²SCAN+rVV10.", "zero_point_term_to_add_eV": {"r²SCAN+rVV10": -0.01}}, {"quantity": "desorption energy of what leaves", "definition": "The energy of the products apart less that of the path's end. It includes the surface's relaxation afterwards, and no barrier to it was searched for.", "eV": {"r²SCAN+rVV10": 0.18, "CCSD(T) on a cluster": 0.1, "HSE06-D3(BJ)": 0.12, "rev-vdW-DF2": 0.12, "RPBE": -0.14, "ωB97M-V on a cluster": 0.12}, "agreement": "The slab's 3 methods with dispersion agree on the sign, and span 0.06 eV, or 33% of r²SCAN+rVV10's value. RPBE, without dispersion, has the opposite sign to r²SCAN+rVV10.", "zero_point_term_to_add_eV": {"r²SCAN+rVV10": -0.02}}], "notes": ["A separate search over sites and conformers found no product of this equation alone that lies more than 0.05 eV below this path's."], "states": {"about": "All of these are r²SCAN+rVV10's, unless a key names another method. An atom's number is its place in the cell, and a bonded neighbour is any atom within about 1.3 times the sum of the covalent radii, which at a saddle can be a mere contact. Energies count from the surface before the step, with any arriving gas far away. Bader's charges are left out where their basins were doubtful, and on a slab with covalent bonds between like atoms, where their signs can mislead. Löwdin's are on another scale, and are too positive by the electrons that their orbitals miss, as their mean shows. Atoms' moments are Hirshfeld's. A slab's gap and edges are those of the whole thin slab at its k-points, surface states and underside included, so they aren't the material's own. Those points omit Γ, so they can overstate even the slab's gap, and serve only to compare states. Where a molecule has no bound empty level, its LUMO is a state of its box. The dipole is the whole cell's, and is positive where its positive end is on top.", "in_order": [{"state": "the surface before the step", "is": "a minimum", "bonded_neighbours_Å": {"Si46": "Si45 2.32, Si43 2.32, Si37 2.33"}, "loewdin_charges_e": {"Si46": 0.08, "mean of all atoms": 0.05}, "moments_muB": {"cell": 1.0, "Si46": 0.6}, "gap_eV": {"r²SCAN+rVV10": 1.18, "HSE06-D3(BJ)": 1.57}, "band_edges_from_the_vacuum_eV": {"r²SCAN+rVV10": {"highest_filled": -6.63, "lowest_empty": -5.45}, "HSE06-D3(BJ)": {"highest_filled": -6.97, "lowest_empty": -5.4}}, "dipole_e_Å": -1.08}, {"state": "the arriving gas", "is": "a molecule of CIF₃", "lengths_Å": {"I76–C72": 2.16}, "bonded_neighbours_Å": {"C72": "F75 1.33, F74 1.33, F73 1.33, I76 2.16", "I76": "C72 2.16"}, "loewdin_charges_e": {"C72": 0.81, "I76": 0.09, "mean of all atoms": 0.05}, "homo_lumo_gap_eV": {"r²SCAN+rVV10": 4.68, "HSE06-D3(BJ)": 5.56}}, {"state": "the adsorbed complex", "is": "a minimum off the path, the lowest that was found with the gas whole, which may lie at another site", "energy_eV": -0.39, "lengths_Å": {"I76–C72": 2.17, "I76–Si46": 3.52, "I76–F66": 3.14}, "bonded_neighbours_Å": {"Si46": "Si37 2.32, Si45 2.33, Si43 2.33", "F66": "Si49 1.61", "C72": "F73 1.32, F75 1.33, F74 1.33, I76 2.17", "I76": "C72 2.17"}, "loewdin_charges_e": {"Si46": 0.04, "F66": -0.47, "C72": 0.81, "I76": 0.18, "mean of all atoms": 0.05}, "moments_muB": {"cell": 1.0, "Si46": 0.52, "I76": 0.11}, "gap_eV": {"r²SCAN+rVV10": 0.99, "HSE06-D3(BJ)": 1.33}, "dipole_e_Å": -0.86}, {"state": "the path's start", "is": "no minimum, but the point from which DFT's free relaxation began, as the potential's search placed it", "energy_eV": -0.15, "lengths_Å": {"Si46–I76": 4.34, "I76–C72": 2.17}}, {"state": "the path's end", "is": "a minimum", "energy_eV": -0.84, "lengths_Å": {"Si46–I76": 2.45, "I76–C72": 3.65}, "bonded_neighbours_Å": {"Si46": "Si45 2.34, Si37 2.34, Si43 2.34, I76 2.45", "C72": "F73 1.32, F74 1.32, F75 1.32", "I76": "Si46 2.45"}, "loewdin_charges_e": {"Si46": 0.2, "C72": 0.83, "I76": 0.0, "mean of all atoms": 0.05}, "moments_muB": {"cell": 1.0, "C72": 0.63, "F73": 0.11, "F75": 0.11, "F74": 0.11}, "gap_eV": {"r²SCAN+rVV10": 1.28, "HSE06-D3(BJ)": 1.73}, "dipole_e_Å": -1.07}, {"state": "the surface after the step", "is": "a minimum", "lengths_Å": {"Si46–I76": 2.45}, "bonded_neighbours_Å": {"Si46": "Si45 2.34, Si37 2.34, Si43 2.34, I76 2.45", "I76": "Si46 2.45"}, "loewdin_charges_e": {"Si46": 0.2, "I76": -0.01, "mean of all atoms": 0.05}, "gap_eV": {"r²SCAN+rVV10": 1.3, "HSE06-D3(BJ)": 1.73}, "band_edges_from_the_vacuum_eV": {"r²SCAN+rVV10": {"highest_filled": -6.5, "lowest_empty": -5.2}, "HSE06-D3(BJ)": {"highest_filled": -6.87, "lowest_empty": -5.13}}, "dipole_e_Å": -1.01}, {"state": "the leaving gas", "is": "a molecule of CF₃", "bonded_neighbours_Å": {"C72": "F73 1.32, F75 1.32, F74 1.32"}, "loewdin_charges_e": {"C72": 0.85, "mean of all atoms": 0.06}, "moments_muB": {"molecule": 1.0, "C72": 0.66, "F73": 0.11, "F74": 0.11, "F75": 0.11}, "homo_lumo_gap_eV": {"r²SCAN+rVV10": 3.85, "HSE06-D3(BJ)": 4.78}}]}, "structures": {"about": "Positions in Å of the reacting groups and the atoms that hold them, with the vacuum along +z. The minima and saddles are r²SCAN+rVV10's. The slab is periodic in its plane, so two bonded atoms may be printed a cell apart.", "the path's start": "Si37 5.76 5.55 13.78; Si43 1.92 5.55 13.79; Si45 3.84 2.23 13.78; Si46 3.84 4.44 14.50; C72 2.75 6.42 20.42; F73 3.12 5.86 21.57; F74 3.24 7.65 20.38; F75 1.42 6.48 20.39; I76 3.49 5.26 18.74", "the path's end": "Si37 5.76 5.55 13.77; Si43 1.92 5.55 13.77; Si45 3.84 2.22 13.77; Si46 3.84 4.43 14.52; C72 3.85 7.77 18.35; F73 4.95 7.51 19.04; F74 3.83 9.02 17.95; F75 2.77 7.46 19.05; I76 3.84 4.39 16.97"}, "run_times": ["r²SCAN+rVV10 relaxation, with the learned potential PET-MAD choosing the steps, 9 runs (71 to 76 atoms): 73 to 528 s each on 16 vCPUs (AMD EPYC, Intel Xeon).", "r²SCAN+rVV10 single point, with a search for lower electronic states, 11 runs (71 to 76 atoms): 81 to 592 s each on 16 vCPUs (AMD EPYC, AMD EPYC 9755, Intel Xeon, Intel Xeon 6975P-C).", "search for the step's paths with the learned potential PET-MAD and D3(BJ) (76 atoms): 1,345 s on 16 vCPUs (AMD EPYC).", "starts for a second search with the learned potential PET-MAD and D3(BJ) (76 atoms): 153 s on 8 vCPUs (Intel Xeon).", "searches for saddles and their ends with a learned potential, and not DFT (76 atoms): 34 s on one shared H100.", "single points on a second search's paths with the learned potential PET-MAD and D3(BJ) (76 atoms): 106 s on 4 vCPUs (AMD EPYC).", "r²SCAN+rVV10 relaxation of a molecule in the DFT code, with the learned potential PET-MAD choosing the steps, 3 runs (4 to 5 atoms): 33 to 163 s each on 8 vCPUs (AMD EPYC, Intel Xeon).", "r²SCAN+rVV10 single point of a molecule in the DFT code, with a search for lower electronic states, 3 runs (4 to 5 atoms): 20 to 36 s each on 8 vCPUs (AMD EPYC, AMD EPYC 9755, Intel Xeon).", "r²SCAN+rVV10 search for saddles and their ends in the DFT code, with the learned potential PET-MAD choosing the steps (76 atoms): 5,903 s on 16 vCPUs (Intel Xeon).", "search for the lowest product with the learned potential PET-MAD and D3(BJ) (76 atoms): 122 s on 16 vCPUs (AMD EPYC).", "first guesses at the step's saddles with the learned potential PET-MAD and D3(BJ) (76 atoms): 274 s on 16 vCPUs (AMD EPYC).", "relaxations with a learned potential, and not DFT (72 atoms): 15 s on one shared H100.", "checks of the proposed structures with the learned potential PET-MAD and D3(BJ) (76 atoms): 37 s on 8 vCPUs (Intel Xeon).", "rev-vdW-DF2 single point of a molecule in the DFT code, with a search for lower electronic states, 2 runs (4 to 5 atoms): 15 to 27 s each on 8 vCPUs (AMD EPYC).", "RPBE single point of a molecule in the DFT code, with a search for lower electronic states, 2 runs (4 to 5 atoms): 9 to 19 s each on 8 vCPUs (AMD EPYC).", "HSE06-D3(BJ) single point of a molecule in the DFT code, with a search for lower electronic states, 2 runs (4 to 5 atoms): 13 to 36 s each on 8 vCPUs (AMD EPYC).", "rev-vdW-DF2 single point, with a search for lower electronic states (71 atoms): 54 s on 16 vCPUs (AMD EPYC).", "RPBE single point, with a search for lower electronic states (71 atoms): 51 s on 16 vCPUs (AMD EPYC).", "HSE06-D3(BJ) single point, with a search for lower electronic states (71 atoms): 17 s on one H200.", "rev-vdW-DF2 single points on 3 structures in the DFT code, with a search for lower electronic states (76 atoms): 199 s on 16 vCPUs (AMD EPYC).", "RPBE single points on 3 structures in the DFT code, with a search for lower electronic states (76 atoms): 241 s on 16 vCPUs (Intel Xeon 6975P-C).", "HSE06-D3(BJ) single points on 3 structures in the DFT code, with a search for lower electronic states (76 atoms): 1,752 s on 16 vCPUs (AMD EPYC).", "r²SCAN+rVV10 force constants by finite differences in the DFT code, 4 runs (71 to 76 atoms): 317 to 2,623 s each on 16 vCPUs (AMD EPYC, Intel Xeon).", "r²SCAN+rVV10 force constants by finite differences in the DFT code, 2 runs (4 to 5 atoms): 135 to 164 s each on 8 vCPUs (AMD EPYC).", "single points of a molecule or a capped cluster in HSE06-D3(BJ), ωB97M-V, r²SCAN+rVV10, in a triple-zeta basis, in the DFT code, 6 runs (4 to 18 atoms): 4 to 94 s each on 8 vCPUs (AMD EPYC, Intel Xeon).", "CCSD(T) of a molecule or a capped cluster in a triple-zeta basis, with MP2 in a quadruple-zeta one, in the DFT code, 3 runs (4 to 13 atoms): 12 to 151 s each on 8 vCPUs (AMD EPYC, Intel Xeon).", "CCSD(T) of a molecule or a capped cluster in a triple-zeta basis, with MP2 in a quadruple-zeta one, in the DFT code, 2 runs (18 atoms): 217 to 269 s each on 32 vCPUs (AMD EPYC 9755).", "CCSD(T) of a molecule or a capped cluster in a triple-zeta basis, with MP2 in a quadruple-zeta one, in the DFT code (14 atoms): 52 s on 16 vCPUs (AMD EPYC)."]}